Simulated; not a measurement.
{"formula": "Ti2V4Al3C3", "space_group": "C2/c", "property": "relaxed structure and formation energy", "method": {"name": "r²SCAN", "program": "dft", "known_error": "On alloys and other crystals with few anions or none in our tests, it missed measured formation enthalpies by 0.05 eV per atom and volumes by 1.5% on average. Its competing phases and elements may have used any of our builds. Put on one zero, their energies agreed within 0.13 meV per atom in nine of ten, but about one magnetic run in fifty ended in another state."}, "notes": ["A learned potential took the relaxation's first steps, and DFT finished it. No distortion of lower symmetry was looked for, except any that an order of spins or orbitals brings, so the crystal may be unstable against one.", "The hull is built from a list of measured and predicted phases of these elements, in the same method. Most of those were relaxed by a learned potential and then loosely by DFT, which in a few left the potential's cell as it was.", "In our tests the cohesive energies of 22 transition metals missed by 0.4 eV per atom on average, and a compound carries its elements' errors in proportion.", "The states at the Fermi level are averaged over about 0.1 eV.", "A label such as V1 counts that element's sites, in the structure's order.", "The formation energy is relative to ω-Ti (lower in r²SCAN than its usual form), bcc V, fcc Al and graphite.", "Our list of phases has no other structure of this formula, so none was compared."], "values": {"formation_energy_eV_per_atom": -0.668, "energy_above_hull_meV_per_atom": 0, "cohesive_energy_eV_per_atom": 5.81, "band_gap_eV": 0.0, "states_at_fermi_level_per_eV_per_atom": 0.42, "unenhanced_sommerfeld_coefficient_mJ_per_K2_per_mol_of_atoms": 1.0, "density_g_per_cm3": 4.65, "volume_Å3_per_atom": 12.39, "magnetic_order": "none", "dimensions_of_bonding": 3, "is_polar": false, "nearest_neighbours_Å": {"V–C": 2.01, "Ti–C": 2.1, "V–Al": 2.75}, "neighbours": {"Ti": "3 C (1 at 2.10 and 2 at 2.11 Å), 3 Al (2 at 2.79 and 1 at 2.80 Å), 8 V (2 at 2.87, 2 at 2.91 and 4 at 2.95 Å) and 1 Ti at 2.97 Å", "V1 and V2": "3 C at 2.01 Å, 3 Al at 2.75 to 2.76 Å, 5 V at 2.78 to 2.95 Å and 4 Ti at 2.87 to 2.95 Å", "Al1 and Al2": "4 V at 2.75 to 2.76 Å, 2 Ti at 2.79 to 2.80 Å and 6 Al (4 at 2.81 and 2 at 3.19 Å)", "C1 and C2": "4 V at 2.01 Å and 2 Ti at 2.10 to 2.11 Å [CV₄Ti₂ octahedron, angles 87 to 94°]"}, "lowest_mixture_of_other_formulas": [{"formula": "V2AlC", "space_group": "P6_3/mmc", "share_of_atoms": 0.667, "formation_energy_eV_per_atom": -0.59, "structure_is_from": "the Materials Project"}, {"formula": "Ti2AlC", "space_group": "P6_3/mmc", "share_of_atoms": 0.333, "formation_energy_eV_per_atom": -0.792, "structure_is_from": "the Materials Project"}], "energy_above_that_mixture_meV_per_atom": -10}, "structure": {"cell": {"a": 8.804, "b": 5.082, "c": 13.621, "beta": 102.54}, "sites": [["Ti", "8f", 0.0508, 0.0821, 0.9075], ["V", "8f", 0.1109, 0.4131, 0.0824], ["V", "8f", 0.2241, 0.4183, 0.4176], ["Al", "4e", 0, 0.5538, 0.25], ["Al", "8f", 0.1816, 0.0976, 0.2509], ["C", "4c", 0.25, 0.25, 0], ["C", "8f", 0.0849, 0.2548, 0.4999]], "relaxed_in": "r²SCAN", "before_relaxation": {"source": "a calculated one from the Open Quantum Materials Database", "space_group": "C2/c", "cell": {"a": 8.847, "b": 5.106, "c": 13.634, "beta": 102.58}, "sites": [["Ti", "8f", 0.0508, 0.0821, 0.9077], ["V", "8f", 0.1108, 0.413, 0.0823], ["V", "8f", 0.2242, 0.4184, 0.4177], ["Al", "4e", 0, 0.5559, 0.25], ["Al", "8f", 0.1806, 0.0965, 0.2509], ["C", "4c", 0.25, 0.25, 0], ["C", "8f", 0.085, 0.2548, 0.5]]}}, "notes_on_the_results": {"notes": ["Through its 3 C, Ti shares edges with 1 Ti and 2 V, and corners with 1 Ti (Ti–C–Ti 180°) and 8 V. Through its 3 C, each V shares edges with 1 Ti and 2 V, and corners with 4 Ti and 5 V (V–C–V 92 to 180°). That count leaves out Al.", "No lower state came from starting with parallel or opposed spins."]}, "run_times": {"relaxation_and_ground_state": ["The learned potential PET-OMat, first guess at the structure, which DFT may not use (24 atoms): 9 s on 4 vCPUs (AMD EPYC).", "r²SCAN single point (24 atoms, 36 k-points, spin-polarised): 30 s on 4 vCPUs (AMD EPYC).", "r²SCAN single point, 12 runs: from 11 s (24 atoms, 120 k-points, light settings) to 30 s (24 atoms, 120 k-points, spin-polarised, light settings) on 16 vCPUs (AMD EPYC), summing to 4.4 min.", "r²SCAN relaxation (24 atoms, 144 k-points, 5 steps): 15 s on 16 vCPUs (AMD EPYC).", "r²SCAN single point with band energies (24 atoms, 192 k-points, bands at 234 k-points): 28 s on 16 vCPUs (AMD EPYC).", "Together these used 84 vCPU-minutes."]}}